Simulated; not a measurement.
{"property": "hyperfine couplings of a paramagnetic defect, as ESR and ENDOR would see them", "host": "crystalline InGaZnO₄, with Ga and Zn ordered in rows", "formula": "InGaZnO4", "defect": "N on a site of O next to a vacancy of Zn", "symbol": "N_O–v_Zn", "charge": -2, "spin_S": "1/2", "lies_on": "site 3 of O's 4 kinds (2 Ga and 2 Zn at a mean 2.03 Å in the crystal)", "method": "Every coupling is calculated by DFT, and not measured, in the plane-wave PAW program VASP 6.6.1 (a patched build), with the tensors as in Szász, Hornos, Marsman and Gali (Phys. Rev. B 88, 075202). Each is under its method's name: the screened hybrid HSE06; DD-PBE0, an unscreened hybrid with a share of 1/ε∞ = 0.247 of exact exchange (with ε∞ from r²SCAN in our DFT code); the meta-GGA r²SCAN; or the GGA PBEsol. With less exact exchange a trapped carrier tends to spread further. The cell has 168 sites, on r²SCAN's lattice from our DFT code, with the Γ point alone, a cutoff of 405 eV and the PAW files Ga_d_GW, In_d, N, O and Zn_GW. The starting structure and the spin came from an earlier search over sites, shapes and spins, in r²SCAN and HSE06 in our DFT code. HSE06 relaxed it at that spin, aiming at forces under 0.05 eV/Å. Each method was then made self-consistent at that one structure and spin, from HSE06's orbitals. The contact term includes VASP's perturbative term for the core's polarisation at N and O, which VASP finds with a GGA's potential in every method. It leaves out the frozen core's polarisation at Ga, In and Zn. The calculation is scalar-relativistic, with no spin–orbit coupling, and so has no g shift and no orbital term. It has no vibrations either. Nuclear spins, moments and abundances are from EasySpin's table, after Stone (IAEA INDC(NDS)-0658 and 0650). For Zn the quadrupole moment is from Stone's later table (INDC(NDS)-0833).", "lab_check": "For nuclei other than transition-metal guests' own, the method passed its check against 73 measured couplings of 45 centres: HSE06's median error in a coupling's size was 7%, with 65 within 30%. DD-PBE0's was 7%, r²SCAN's 10% and PBEsol's 19%. HSE06's median error in 16 measured quadrupole couplings' sizes was 8%, and 58 of 71 centres had the point group of their source's model. Signs weren't checked, and many of the measured values were read from abstracts or from others' tables. Another 8 measured centres have no finished calculation.", "known_error": "In tests in HSE06 on a few centres, the largest coupling of the atom with the most spin changed by up to 7% in a cell twice as large (5 centres, in SiC, AlN, Si₃N₄ and HfO₂), by up to 3% with a higher cutoff and finer grids (9 centres), and by under 1% when relaxed further (10). In the first two of those tests, weaker couplings changed by up to 11% and 6%. All of those were at the Γ point. For five more centres in smaller cells of InGaZnO₄, In₂O₃ and ZnO, three of them at a mean-value point, the higher cutoff and finer grids changed none by over 4%. In narrower gaps the spin reaches further, and the errors are larger: for Se⁺ in Si, in PBEsol, 512 sites on a mesh changed the nearest Si's coupling by about 20%, and a weaker one by over a factor of two. Each PAW file was tested on a few small radicals or free ions, against all-electron X2C in PySCF in the same functional, with the coupling's operator by our own code. Each isotope below has VASP's error in a for the worst test with s-like spin, and for the worst with pure p or d spin, whose a comes from polarisation alone, where there was such a test. Those errors are percentages of the all-electron HSE06 value, and a positive one lies on the side away from zero. With p or d spin, much of r²SCAN's and PBEsol's difference from HSE06 in a is this error in the core's treatment, so b and the atoms' spins compare the functionals more fairly. The field gradients weren't tested in that way. Quadrupole couplings of B, Zn, Ga, Ge and In may be somewhat off. Searching 61 defects again, with three times the random moves, found a lower state at 7 of their 183 stable charges (4%).", "definitions": "Couplings are for H = S·A·I, with the state's whole spin S, and include the sign of the isotope's magnetic moment. The isotropic part a is the contact term. The axial part b is half of the dipolar principal value of largest size, so an axial tensor has a + 2b along its axis and a − b across it. At g = 2, 28.0 MHz splits a line by 1 mT. Vzz is the electric field gradient's principal value of largest size, and η is |Vxx − Vyy|/|Vzz|. In the methods other than HSE06, b and Vzz are from the principal values whose axes lie nearest to HSE06's. An atom's spin is the net spin, in electrons, of all the space that is nearer to it than to any other atom, so a vacancy's is shared among its neighbours. The parts by angular momentum are those within its PAW sphere, which misses much of a diffuse orbital and can take in some of a neighbour's. Places are in Å from the defect's middle. They and the axes are in the Cartesian frame of the primitive cell below. A small v is a vacancy.", "structure_in_HSE06": {"in_words": "One N lies on a 4-fold site of O, with 2 Ga at 1.90 Å and 1 Zn at 1.95 Å. A 5-fold site of Zn is empty, 2.44 Å from the N.", "atoms_as_element_x_y_z_spin": ["N -0.04 -0.02 -1.22 0.91", "Ga -1.67 0.95 -1.20 -0.01", "Ga -0.01 -1.93 -1.21 -0.01", "Zn 1.65 0.95 -1.22 0.00", "O 0.07 0.05 3.26 0.00", "O -1.80 1.00 0.77 0.02", "O -0.03 -2.06 0.76 0.02", "O 1.90 1.09 0.91 0.01", "O -1.66 0.97 -3.26 0.02", "O 0.01 -1.92 -3.27 0.02", "O 1.67 0.96 -3.34 0.01"]}, "spin_on_all_atoms_by_element": {"HSE06": {"Ga": -0.01, "In": 0.0, "N": 0.91, "O": 0.1, "Zn": 0.0}, "DD-PBE0": {"Ga": -0.01, "In": 0.0, "N": 0.91, "O": 0.1, "Zn": 0.0}, "r²SCAN": {"Ga": -0.02, "In": 0.0, "N": 0.9, "O": 0.12, "Zn": 0.0}, "PBEsol": {"Ga": -0.01, "In": 0.0, "N": 0.83, "O": 0.16, "Zn": 0.01}}, "isotopes": {"¹⁴N": {"I": "1", "γ/2π_MHz/T": 3.078, "Q_barn": 0.02044, "natural_abundance_percent": 99.632, "tests_on_radicals": {"with s-like spin": {"all_electron_a_in_HSE06_MHz": 127, "VASP's_error_percent": {"HSE06": 2, "r²SCAN": 13, "PBEsol": 5}}, "with pure p spin": {"all_electron_a_in_HSE06_MHz": 26.2, "VASP's_error_percent": {"HSE06": 6, "r²SCAN": 67, "PBEsol": 22}}, "VASP's_error_in_b_in_HSE06_percent": 3}}, "⁶⁹Ga": {"I": "3/2", "γ/2π_MHz/T": 10.248, "Q_barn": 0.171, "natural_abundance_percent": 60.108, "tests_on_radicals": {"with s-like spin": {"all_electron_a_in_HSE06_MHz": 1783, "VASP's_error_percent": {"HSE06": -1, "r²SCAN": -3, "PBEsol": 0}}, "with pure p spin": {"all_electron_a_in_HSE06_MHz": -310, "VASP's_error_percent": {"HSE06": 22, "r²SCAN": 31, "PBEsol": 5}}, "VASP's_error_in_b_in_HSE06_percent": -2}}, "¹¹⁵In": {"I": "9/2", "γ/2π_MHz/T": 9.386, "Q_barn": 0.77, "natural_abundance_percent": 95.71, "tests_on_radicals": {"with s-like spin": {"all_electron_a_in_HSE06_MHz": 3007, "VASP's_error_percent": {"HSE06": -3, "r²SCAN": 0, "PBEsol": 1}}, "with pure p spin": {"all_electron_a_in_HSE06_MHz": -489, "VASP's_error_percent": {"HSE06": -3, "r²SCAN": 2, "PBEsol": -2}}, "VASP's_error_in_b_in_HSE06_percent": 0}}, "⁶⁷Zn": {"I": "5/2", "γ/2π_MHz/T": 2.669, "Q_barn": 0.122, "natural_abundance_percent": 4.1, "tests_on_radicals": {"with s-like spin": {"all_electron_a_in_HSE06_MHz": 577, "VASP's_error_percent": {"HSE06": -2, "r²SCAN": -1, "PBEsol": 0}}, "VASP's_error_in_b_in_HSE06_percent": 3}}, "¹⁷O": {"I": "5/2", "γ/2π_MHz/T": -5.774, "Q_barn": -0.0256, "natural_abundance_percent": 0.038, "tests_on_radicals": {"with s-like spin": {"all_electron_a_in_HSE06_MHz": -275, "VASP's_error_percent": {"HSE06": 3, "r²SCAN": 15, "PBEsol": 6}}, "with pure p spin": {"all_electron_a_in_HSE06_MHz": -58.8, "VASP's_error_percent": {"HSE06": 5, "r²SCAN": 69, "PBEsol": 19}}, "VASP's_error_in_b_in_HSE06_percent": 2}}}, "about_the_shells": "No symmetry was imposed on the runs. The approximate point group has those of the crystal's operations that keep the nearby atoms within 0.07 Å (0.2 Å in a flexible network, if its bonds match), and the main spins and their couplings within 15%, in HSE06 or on a mesh if one was run. Spins and tensors are averaged over it, since the supercell and its k-point often have less symmetry than the defect. Where they split like nuclei by more than that, the group found is too low. A shell is the nuclei of one element that lie about as far from the defect's middle and whose principal values match within about 5% of the largest, by symmetry or by chance. Its values are their mean, and its place, neighbours and axis are those of one of them. Only the defect's own atoms, those with the most spin and the most strongly coupled are given, and none that lies nearly as close to the defect's image in the next cell. The values are for one frozen structure, whose spin can be gathered on fewer atoms than ESR finds. A real centre that hops or tunnels between like distortions shows their average, and one on another of the host's sites may differ.", "approximate_point_group": "Cs", "shells": [{"nucleus": "¹⁴N", "count": 1, "role": "the defect's own and the one with the most spin in HSE06", "place_Å": "-0.04 -0.02 -1.22", "neighbours": "2 Ga at 1.90 Å and 1 Zn at 1.95 Å", "spin_on_each_atom": {"HSE06": 0.908, "DD-PBE0": 0.908, "r²SCAN": 0.895, "PBEsol": 0.835}, "spin_in_its_sphere_in_HSE06": {"s": 0.024, "p": 0.583}, "isotropic_a_MHz": {"HSE06": 35.0, "DD-PBE0": 34.7, "r²SCAN": 65.0, "PBEsol": 27.0}, "core's_part_of_a_in_HSE06_MHz": -42.6, "axial_b_MHz": {"HSE06": 41.6, "DD-PBE0": 41.6, "r²SCAN": 41.5, "PBEsol": 38.2}, "principal_values_in_HSE06_MHz": [118, -6.64, -6.62], "axis_of_b_in_HSE06": "-0.01 -0.01 1.00", "quadrupole_coupling_eQVzz/h_MHz": {"HSE06": 4.22, "DD-PBE0": 4.23, "r²SCAN": 4.04, "PBEsol": 3.65}, "η_in_HSE06": 0.27}, {"nucleus": "⁶⁹Ga", "count": 2, "place_Å": "-0.01 -1.93 -1.21", "from_the_nearest_atom_with_the_most_spin_Å": 1.9, "neighbours": "4 O at 1.89 to 2.05 Å and 1 N at 1.90 Å", "spin_on_each_atom": {"HSE06": -0.006, "DD-PBE0": -0.006, "r²SCAN": -0.008, "PBEsol": -0.005}, "spin_in_its_sphere_in_HSE06": {"s": -0.008, "p": -0.009, "d": 0.005}, "isotropic_a_MHz": {"HSE06": -138, "DD-PBE0": -137, "r²SCAN": -142, "PBEsol": -128}, "axial_b_MHz": {"HSE06": 1.89, "DD-PBE0": 1.89, "r²SCAN": 2.04, "PBEsol": 1.62}, "principal_values_in_HSE06_MHz": [-140, -138, -134], "axis_of_b_in_HSE06": "-0.03 0.16 0.99", "quadrupole_coupling_eQVzz/h_MHz": {"HSE06": -20.7, "DD-PBE0": -20.8, "r²SCAN": -20.4, "PBEsol": -19.9}, "η_in_HSE06": 0.13}, {"nucleus": "¹¹⁵In", "count": 1, "place_Å": "0.01 0.01 -4.31", "from_the_nearest_atom_with_the_most_spin_Å": 3.1, "neighbours": "6 O at 2.14 to 2.23 Å", "spin_on_each_atom": {"HSE06": 0.0, "DD-PBE0": 0.0, "r²SCAN": -0.001, "PBEsol": 0.0}, "spin_in_its_sphere_in_HSE06": {"s": -0.002, "p": -0.002}, "isotropic_a_MHz": {"HSE06": -41.6, "DD-PBE0": -41.2, "r²SCAN": -42.4, "PBEsol": -34.4}, "axial_b_MHz": {"HSE06": 0.27, "DD-PBE0": 0.28, "r²SCAN": 0.29, "PBEsol": 0.34}, "principal_values_in_HSE06_MHz": [-42.0, -41.8, -41.1], "axis_of_b_in_HSE06": "0.62 0.36 0.69", "quadrupole_coupling_eQVzz/h_MHz": {"HSE06": 155, "DD-PBE0": 154, "r²SCAN": 147, "PBEsol": 149}, "η_in_HSE06": 0.79}, {"nucleus": "⁶⁷Zn", "count": 1, "place_Å": "1.65 0.95 -1.22", "from_the_nearest_atom_with_the_most_spin_Å": 1.95, "neighbours": "1 N at 1.95 Å and 4 O at 2.00 to 2.15 Å", "spin_on_each_atom": {"HSE06": 0.002, "DD-PBE0": 0.002, "r²SCAN": 0.003, "PBEsol": 0.009}, "spin_in_its_sphere_in_HSE06": {"s": -0.007, "p": -0.005, "d": 0.011}, "isotropic_a_MHz": {"HSE06": -29.6, "DD-PBE0": -29.5, "r²SCAN": -32.9, "PBEsol": -28.7}, "axial_b_MHz": {"HSE06": -1.26, "DD-PBE0": -1.27, "r²SCAN": -1.51, "PBEsol": -1.88}, "principal_values_in_HSE06_MHz": [-32.2, -28.9, -27.8], "axis_of_b_in_HSE06": "-0.50 0.87 0.00", "quadrupole_coupling_eQVzz/h_MHz": {"HSE06": -14.9, "DD-PBE0": -14.9, "r²SCAN": -14.3, "PBEsol": -13.8}, "η_in_HSE06": 0.02}, {"nucleus": "¹⁷O", "count": 2, "place_Å": "-1.66 0.97 -3.26", "from_the_nearest_atom_with_the_most_spin_Å": 2.79, "neighbours": "1 Ga at 2.06 Å and 3 In at 2.18 to 2.20 Å", "spin_on_each_atom": {"HSE06": 0.021, "DD-PBE0": 0.021, "r²SCAN": 0.023, "PBEsol": 0.028}, "spin_in_its_sphere_in_HSE06": {"s": 0.001, "p": 0.018}, "isotropic_a_MHz": {"HSE06": -8.96, "DD-PBE0": -8.95, "r²SCAN": -9.13, "PBEsol": -6.83}, "core's_part_of_a_in_HSE06_MHz": 2.91, "axial_b_MHz": {"HSE06": -4.0, "DD-PBE0": -3.99, "r²SCAN": -4.4, "PBEsol": -4.89}, "principal_values_in_HSE06_MHz": [-16.9, -5.11, -4.81], "axis_of_b_in_HSE06": "0.70 -0.42 0.57", "quadrupole_coupling_eQVzz/h_MHz": {"HSE06": -0.72, "DD-PBE0": -0.71, "r²SCAN": -0.68, "PBEsol": -0.7}, "η_in_HSE06": 0.28}, {"nucleus": "¹⁷O", "count": 2, "place_Å": "-0.03 -2.06 0.76", "from_the_nearest_atom_with_the_most_spin_Å": 2.84, "neighbours": "2 Ga at 1.81 to 1.97 Å and 1 Zn at 1.91 Å", "spin_on_each_atom": {"HSE06": 0.019, "DD-PBE0": 0.018, "r²SCAN": 0.022, "PBEsol": 0.03}, "spin_in_its_sphere_in_HSE06": {"s": 0.001, "p": 0.015}, "isotropic_a_MHz": {"HSE06": -10.0, "DD-PBE0": -10.0, "r²SCAN": -11.3, "PBEsol": -9.7}, "core's_part_of_a_in_HSE06_MHz": 2.43, "axial_b_MHz": {"HSE06": -3.45, "DD-PBE0": -3.44, "r²SCAN": -4.05, "PBEsol": -5.03}, "principal_values_in_HSE06_MHz": [-16.9, -6.65, -6.45], "axis_of_b_in_HSE06": "-0.03 0.82 -0.57", "quadrupole_coupling_eQVzz/h_MHz": {"HSE06": 4.32, "DD-PBE0": 4.32, "r²SCAN": 4.16, "PBEsol": 4.24}, "η_in_HSE06": 0.7}, {"nucleus": "¹⁷O", "count": 1, "place_Å": "1.67 0.96 -3.34", "from_the_nearest_atom_with_the_most_spin_Å": 2.9, "neighbours": "1 Zn at 2.13 Å and 3 In at 2.14 Å", "spin_on_each_atom": {"HSE06": 0.014, "DD-PBE0": 0.014, "r²SCAN": 0.016, "PBEsol": 0.02}, "spin_in_its_sphere_in_HSE06": {"s": 0.001, "p": 0.012}, "isotropic_a_MHz": {"HSE06": -6.68, "DD-PBE0": -6.69, "r²SCAN": -6.53, "PBEsol": -5.44}, "core's_part_of_a_in_HSE06_MHz": 1.96, "axial_b_MHz": {"HSE06": -2.88, "DD-PBE0": -2.88, "r²SCAN": -3.19, "PBEsol": -3.57}, "principal_values_in_HSE06_MHz": [-12.4, -3.98, -3.63], "axis_of_b_in_HSE06": "-0.65 -0.38 0.66", "quadrupole_coupling_eQVzz/h_MHz": {"HSE06": 1.23, "DD-PBE0": 1.24, "r²SCAN": 1.17, "PBEsol": 0.99}, "η_in_HSE06": 0.06}, {"nucleus": "¹⁷O", "count": 1, "place_Å": "1.90 1.09 0.91", "from_the_nearest_atom_with_the_most_spin_Å": 3.09, "neighbours": "2 Ga at 1.82 Å and 1 Zn at 2.15 Å", "spin_on_each_atom": {"HSE06": 0.007, "DD-PBE0": 0.007, "r²SCAN": 0.008, "PBEsol": 0.011}, "spin_in_its_sphere_in_HSE06": {"p": 0.006}, "isotropic_a_MHz": {"HSE06": -3.28, "DD-PBE0": -3.28, "r²SCAN": -3.27, "PBEsol": -2.64}, "core's_part_of_a_in_HSE06_MHz": 0.94, "axial_b_MHz": {"HSE06": -1.49, "DD-PBE0": -1.48, "r²SCAN": -1.7, "PBEsol": -1.98}, "principal_values_in_HSE06_MHz": [-6.26, -1.82, -1.77], "axis_of_b_in_HSE06": "0.65 0.37 0.66", "quadrupole_coupling_eQVzz/h_MHz": {"HSE06": -5.42, "DD-PBE0": -5.42, "r²SCAN": -5.22, "PBEsol": -5.23}, "η_in_HSE06": 0.72}], "agreement_between_methods": {"about": "Each is against HSE06. The overlap is 1 − Σ|s − s′|/Σ(|s| + |s′|) over all atoms, and is 1 where their spins are the same. The counts and the mean are over the shells above that have a principal value of 5 MHz or more in HSE06, and the mean is of the changes' sizes, in the principal value whose axis lies nearest to that of HSE06's largest. DD-PBE0 has nearly HSE06's share of exact exchange in this host, so their agreement is little test.", "DD-PBE0": {"overlap_of_the_atoms'_spins": 1.0, "shells_with_the_same_sign_of_a": "8 of 8", "same_strongest_shell": true, "mean_change_in_the_largest_principal_value_percent": 0}, "r²SCAN": {"overlap_of_the_atoms'_spins": 0.98, "shells_with_the_same_sign_of_a": "8 of 8", "same_strongest_shell": false, "mean_change_in_the_largest_principal_value_percent": 9}, "PBEsol": {"overlap_of_the_atoms'_spins": 0.93, "shells_with_the_same_sign_of_a": "8 of 8", "same_strongest_shell": true, "mean_change_in_the_largest_principal_value_percent": 8}}, "host_crystal": {"space_group": "P2/m", "primitive_cell_Å": ["6.6346 0.0248 0.0275", "-1.6479 2.8543 0.0000", "1.6985 0.9806 8.6074"], "supercell_matrix": [[-2, -3, 1], [0, 3, -1], [-1, -3, -1]], "nearest_image_Å": 13.2}, "run_times": ["a rough start in PBEsol or PBEsol+U, an HSE06 relaxation, and the couplings in HSE06 and then in the three other methods, in VASP (167 atoms): 7,338 s on 32 vCPUs (AMD EPYC)."]}